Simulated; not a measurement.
{"formula": "CaO", "space_group": "Fm-3m", "property": "the optical frequencies, with the atoms that move in each", "method": {"name": "lattice dynamics at Γ, starting from the crystal as relaxed in r²SCAN+rVV10", "program": "our DFT code", "run_in": "r²SCAN+rVV10", "as_run": ["Our DFT code calculated the vibrations at Γ from displacements in r²SCAN+rVV10, for the relaxed crystal."], "in_general": "The harmonic frequencies at the zone centre of the primitive cell are calculated in the ground state's own method and magnetic order, for a metal or an insulator. They leave out the longitudinal shift, anharmonicity and the rest of the zone, so they can't show that a crystal is stable. Against 15 or more crystals' measurements, r²SCAN's and HSE06's highest frequency was typically 2 or 3% off, more if soft. Our DFT code gives the force constants, or VASP the forces on displaced atoms, from which our own scripts take them. The scripts impose the crystal's symmetry and the acoustic sum rule, and find the modes."}, "notes": ["Our DFT code calculated the vibrations at Γ from displacements in r²SCAN+rVV10, for the relaxed crystal."], "values": {"lowest_optical_vibration_at_Γ_in_cm⁻¹": 292, "highest_vibration_at_Γ_without_the_longitudinal_shift_in_cm⁻¹": 292}, "structure": {"cell": {"a": 4.78}, "sites": [["Ca", "4a", 0, 0, 0], ["O", "4b", 0.5, 0.5, 0.5]], "relaxed_in": "r²SCAN+rVV10", "starting_structure": "a measured one from the Crystallography Open Database"}, "notes_on_the_results": {"notes": ["Optical vibrations at Γ in cm⁻¹: 292 (×3). Its kinetic energy is 71% O and 29% Ca. In a polar crystal these are the transverse frequencies.", "Each element's frequency in cm⁻¹, if one of its atoms moved in every primitive cell, all in step, with the other atoms held, as a root mean square over sites and directions: Ca 156 and O 247. That leaves out the forces between an atom and its own copies, the nearest 3.4 Å away, so an atom that moved alone could be far faster. The root mean square of all the frequencies at Γ, with the three acoustic ones as zero, is 207 cm⁻¹."]}, "run_times": {"this_calculation": ["Our DFT code, r²SCAN+rVV10 finite-difference Γ-point phonons with their ground state (2 atoms, 7×7×7 k-mesh): 45 s on 4 vCPUs (Intel Xeon)."]}}